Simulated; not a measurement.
{"material": "amorphous SiO₂/largely crystalline HfO₂ with an oxide layer of 75% Al and 25% Te", "family": "dipole layers between amorphous silica and largely crystalline hafnia", "design": {"dopant": "Al", "codopant": "Te", "share": 25}, "added_cations_1e14_per_cm2": {"Al": 5.44, "Te": 1.81}, "method": "Learned potentials made this structure. NEP89 quenched the two films, and PET-MAD relaxed them, and then, with every mass set to 25 u, melted the middle of the stack at 5000 K, held it at 3200 K for 4.5 ps, cooled it to 1400 K in 9 ps and then to 100 K, and relaxed it. r²SCAN at 500 eV (PAW, Γ point, dipole correction) then relaxed it for up to 12 steps, towards 0.12 eV/Å. Atoms tagged 0 stayed where the potentials put them, and those tagged 2 moved as one body. The undoped stacks' and crystalline oxides' values were calculated beforehand in the DFT code, with the same PAW files. A threshold shift is the vacuum step of a blank, which is the same stack with a layer of HfO₂, less this stack's.", "check_against_measurements": "This method missed its check: for six elements, differences between mean shifts were 0.32 V off, where 0.25 was allowed and predicting no change gives 0.44. That supports a large change's direction, and not its size. The other quantities are unchecked. Measured with Al alone, in other stacks: +40 mV for each 10¹⁴/cm² (Suarez-Segovia et al., IEEE Electron Device Letters), and +0.12 V for 0.56 nm of its oxide (Zheng et al., IEEE Transactions on Electron Devices, 2022). No measured shift was compared for Te.", "limits": "There is no silicon channel, gate metal or fixed charge, and the layer was put at the interface by hand. The potentials have no explicit long-range electrostatics. PET-MAD's energies favour large dipoles more than r²SCAN's do, so it probably exaggerates differences between layers. The slab's free faces can set its gap. The melt's height is fixed by an assumed volume for each oxide, which the added thickness mostly repeats.", "note": "This is one small glass. Its step scatters from glass to glass by 0.6 to 1.2 V, depending on the layer, so only the mean of many is a prediction. A state's shares are as the DFT code divides it among the atoms, and another division would give other shares.", "zero_of_the_shifts": "The blank only adds HfO₂ to HfO₂, which should shift nothing, yet its vacuum step lies 0.26 ± 0.05 V from that of the stack with no layer, for an unknown cause. So the zero of these shifts is unsure by about that much, and those from the blank were mostly more negative than the measured ones. This layer's mean shift is negative from the blank and positive from the stack with no layer, so the calculation doesn't show which way it moves a threshold.", "threshold_shift_of_all_cells_V": {"mean": -0.056, "standard_error": 0.079, "cells": 127, "mean_from_the_stack_with_no_layer": 0.21}, "r2SCAN": {"vacuum_step_hafnia_less_silica_eV": -3.232, "slab_gap_eV": 3.132, "highest_filled_state_shares": {"Si": 0.04, "O": 0.95, "Hf": 0.0, "Te": 0.0, "Al": 0.01}, "lowest_empty_state_shares": {"Si": 0.0, "O": 0.39, "Hf": 0.61, "Te": 0.0, "Al": 0.0}, "threshold_shift_V": 1.438, "largest_force_left_eV_per_angstrom": 0.058, "dopants": {"Al": {"effective_coordination_number": 4.18, "oxygen_bond_angstrom": 1.793, "share_of_its_oxygens_on_Si": 0.24, "share_of_its_oxygens_on_Hf": 0.62}, "Te": {"effective_coordination_number": 3.04, "oxygen_bond_angstrom": 1.893, "share_of_its_oxygens_on_Si": 0.17, "share_of_its_oxygens_on_Hf": 0.5}}, "Si_O_Si_bridges": 44, "oxygens_on_one_Si": 8, "O_O_bonds": 0}, "structure_from_the_learned_potentials": {"cell_angstrom": [10.5, 10.5, 29.0], "elements": "Si O O Si O O Si O O O O O O O O O O O Si Si O Si O O O O Si Si O O Si O O Si Si O Si O Si Si O O O O Si Si O O O O O O O Si Si O O O Si Si Si O O Si O O O Si O O O Si O O O O Hf O O O O Hf O O O O Hf O O O O O O Hf O Hf O O Hf O O O O Hf Hf Hf Hf Hf O Hf Hf Hf Hf O Hf Hf Hf O Hf O O O O Hf O Hf O O O O O O O O O O Hf O O Hf O Hf O O O O O O Te Al Al O O Al Al Te Al O O O O O O Al O", "tags": "001001101000110110010000100110111011001001111000011011011100100101110101111211211112112222121222212212221121211121221122111221112212122211222112111111111111111111111", "positions_angstrom": [[9.808, 4.388, 6.107], [6.827, 3.411, 7.9], [9.643, 6.884, 12.156], [0.954, 9.727, 6.554], [6.502, 7.398, 5.558], [4.862, 6.842, 10.016], [2.962, 4.501, 9.288], [2.878, 5.903, 8.463], [8.595, 7.766, 9.865], [0.759, 0.532, 5.568], [5.803, 4.938, 6.11], [9.678, 7.114, 7.562], [5.278, 5.84, 12.339], [3.543, 1.935, 11.502], [9.866, 4.404, 7.721], [2.94, 8.318, 9.279], [0.941, 1.314, 10.908], [4.779, 7.23, 7.395], [6.358, 0.833, 6.542], [9.814, 1.517, 10.762], [8.28, 4.0, 5.712], [10.03, 7.358, 5.999], [0.396, 3.266, 5.614], [7.738, 0.859, 7.441], [6.281, 4.574, 10.174], [0.888, 8.255, 5.873], [6.811, 3.658, 6.304], [9.56, 8.153, 11.158], [2.656, 9.917, 11.384], [4.859, 0.7, 7.258], [10.361, 4.109, 9.234], [2.952, 7.354, 11.753], [5.714, 3.311, 12.399], [3.263, 0.778, 7.692], [5.819, 3.392, 9.18], [3.299, 4.889, 10.844], [3.914, 7.117, 8.738], [10.159, 9.804, 7.576], [5.177, 1.95, 11.613], [6.037, 6.415, 6.753], [4.265, 3.652, 8.719], [10.354, 4.377, 12.623], [5.817, 2.032, 10.097], [1.491, 3.837, 9.209], [4.072, 6.244, 11.321], [0.844, 1.93, 6.419], [7.196, 6.24, 7.912], [6.655, 10.052, 5.561], [10.175, 5.834, 5.432], [10.113, 0.04, 14.337], [9.89, 5.33, 10.188], [2.39, 1.992, 6.982], [0.626, 8.41, 10.663], [2.497, 0.923, 10.78], [7.415, 8.677, 5.955], [8.914, 9.307, 12.033], [9.592, 2.907, 9.972], [3.06, 0.899, 9.264], [9.21, 0.554, 8.088], [8.287, 7.394, 8.33], [0.529, 1.077, 15.107], [6.299, 2.237, 5.697], [8.869, 8.301, 5.311], [2.239, 8.478, 10.756], [10.222, 1.77, 7.619], [7.868, 4.983, 12.142], [9.023, 1.487, 12.146], [6.348, 4.695, 11.788], [7.6, 8.695, 7.598], [9.182, 0.437, 9.69], [2.43, 9.941, 7.222], [9.432, 5.34, 11.778], [8.573, 8.384, 19.464], [10.327, 1.757, 16.454], [6.371, 5.576, 19.99], [6.298, 8.966, 23.678], [8.128, 6.515, 19.489], [0.292, 7.637, 18.112], [2.799, 8.968, 23.68], [1.216, 10.127, 18.29], [0.698, 2.902, 18.749], [5.574, 0.94, 14.552], [10.36, 4.674, 15.557], [4.544, 6.563, 21.675], [5.952, 2.387, 15.979], [2.333, 4.644, 13.941], [4.542, 2.565, 23.252], [9.796, 6.527, 23.636], [1.046, 9.288, 21.866], [2.796, 3.714, 23.689], [9.397, 8.864, 16.408], [6.293, 1.272, 23.622], [8.474, 6.182, 17.528], [2.796, 10.403, 22.146], [1.038, 1.317, 21.667], [6.298, 10.403, 22.15], [4.542, 1.312, 21.666], [4.779, 9.913, 15.455], [9.797, 10.407, 22.152], [9.798, 8.97, 23.684], [9.794, 5.543, 20.034], [4.547, 9.286, 21.86], [8.046, 1.316, 21.67], [4.548, 7.819, 23.256], [1.225, 1.19, 19.577], [6.264, 3.728, 17.324], [1.043, 2.565, 23.256], [2.63, 3.92, 18.261], [6.291, 3.714, 23.679], [1.095, 6.446, 19.468], [7.786, 1.308, 19.25], [10.052, 3.548, 17.213], [8.049, 7.819, 23.257], [5.302, 7.6, 18.252], [6.294, 5.154, 22.155], [2.795, 5.154, 22.162], [4.533, 6.343, 19.445], [8.591, 6.817, 15.006], [1.047, 7.821, 23.261], [9.794, 1.274, 23.627], [4.363, 10.097, 18.136], [2.83, 10.402, 20.095], [4.522, 4.686, 18.175], [9.796, 5.157, 22.163], [8.049, 6.565, 21.674], [9.765, 9.393, 18.273], [8.024, 0.143, 17.649], [3.057, 2.25, 19.261], [8.047, 4.039, 21.869], [8.05, 9.288, 21.864], [2.717, 5.196, 19.984], [2.796, 6.526, 23.633], [1.807, 0.125, 15.661], [2.792, 1.272, 23.617], [1.045, 4.04, 21.874], [6.299, 6.523, 23.627], [10.144, 6.818, 16.112], [3.17, 8.413, 16.761], [4.541, 4.036, 21.864], [8.044, 2.568, 23.256], [9.793, 3.716, 23.689], [4.628, 0.966, 19.548], [1.044, 5.189, 17.843], [1.042, 6.568, 21.679], [1.124, 7.724, 15.13], [6.315, 5.302, 16.191], [7.522, 0.093, 14.55], [5.655, 0.745, 12.561], [2.532, 8.982, 15.021], [7.908, 9.695, 16.021], [7.314, 6.697, 16.162], [5.992, 2.328, 18.935], [3.857, 2.043, 14.246], [2.78, 9.22, 18.493], [8.821, 0.09, 13.173], [3.782, 3.828, 14.779], [5.045, 8.859, 16.956], [6.408, 0.08, 20.054], [2.814, 3.385, 16.388], [0.98, 2.312, 14.23], [6.699, 8.397, 16.311], [9.728, 0.511, 19.8], [8.22, 3.163, 18.003], [0.674, 3.994, 14.046], [2.777, 7.679, 19.375]]}, "structure_after_r2SCAN": {"cell_angstrom": [10.5, 10.5, 29.0], "elements": "Si O O Si O O Si O O O O O O O O O O O Si Si O Si O O O O Si Si O O Si O O Si Si O Si O Si Si O O O O Si Si O O O O O O O Si Si O O O Si Si Si O O Si O O O Si O O O Si O O O O Hf O O O O Hf O O O O Hf O O O O O O Hf O Hf O O Hf O O O O Hf Hf Hf Hf Hf O Hf Hf Hf Hf O Hf Hf Hf O Hf O O O O Hf O Hf O O O O O O O O O O Hf O O Hf O Hf O O O O O O Te Al Al O O Al Al Te Al O O O O O O Al O", "tags": "001001101000110110010000100110111011001001111000011011011100100101110101111211211112112222121222212212221121211121221122111221112212122211222112111111111111111111111", "positions_angstrom": [[9.808, 4.388, 6.107], [6.827, 3.411, 7.9], [9.666, 6.816, 12.164], [0.954, 9.727, 6.554], [6.502, 7.398, 5.558], [4.883, 6.793, 9.993], [2.97, 4.497, 9.274], [2.878, 5.903, 8.463], [8.612, 7.713, 9.872], [0.759, 0.532, 5.568], [5.803, 4.938, 6.11], [9.678, 7.114, 7.562], [5.366, 5.784, 12.314], [3.674, 1.794, 11.558], [9.866, 4.404, 7.721], [2.987, 8.328, 9.301], [1.038, 1.32, 10.86], [4.779, 7.23, 7.395], [6.358, 0.833, 6.542], [9.909, 1.508, 10.738], [8.28, 4.0, 5.712], [10.03, 7.358, 5.999], [0.396, 3.266, 5.614], [7.738, 0.859, 7.441], [6.324, 4.546, 10.164], [0.888, 8.255, 5.873], [6.811, 3.658, 6.304], [9.626, 8.053, 11.127], [2.661, 9.866, 11.422], [4.859, 0.7, 7.258], [10.396, 4.097, 9.214], [3.041, 7.316, 11.772], [5.796, 3.251, 12.376], [3.263, 0.778, 7.692], [5.822, 3.383, 9.162], [3.324, 4.857, 10.838], [3.914, 7.117, 8.738], [10.159, 9.804, 7.576], [5.308, 1.862, 11.581], [6.037, 6.415, 6.753], [4.265, 3.652, 8.719], [10.531, 4.338, 12.628], [5.865, 2.01, 10.052], [1.516, 3.81, 9.181], [4.138, 6.187, 11.308], [0.844, 1.93, 6.419], [7.196, 6.24, 7.912], [6.655, 10.052, 5.561], [10.175, 5.834, 5.432], [10.499, -0.18, 14.194], [9.978, 5.306, 10.206], [2.39, 1.992, 6.982], [0.693, 8.271, 10.647], [2.579, 0.87, 10.788], [7.415, 8.677, 5.955], [9.048, 9.259, 11.969], [9.638, 2.906, 9.987], [3.132, 0.866, 9.277], [9.21, 0.554, 8.088], [8.287, 7.394, 8.33], [1.012, 0.827, 14.886], [6.299, 2.237, 5.697], [8.869, 8.301, 5.311], [2.289, 8.423, 10.774], [10.222, 1.77, 7.619], [7.977, 4.85, 12.14], [9.221, 1.459, 12.179], [6.443, 4.638, 11.763], [7.6, 8.695, 7.598], [9.217, 0.445, 9.695], [2.43, 9.941, 7.222], [9.542, 5.262, 11.796], [9.182, 8.067, 19.298], [10.907, 1.487, 16.289], [7.01, 5.268, 19.808], [6.952, 8.635, 23.507], [8.777, 6.193, 19.327], [0.895, 7.331, 17.956], [3.454, 8.638, 23.509], [1.845, 9.808, 18.102], [1.319, 2.564, 18.614], [5.993, 0.718, 14.43], [10.916, 4.407, 15.452], [5.199, 6.232, 21.505], [6.45, 2.106, 15.884], [2.738, 4.383, 13.74], [5.197, 2.234, 23.081], [10.45, 6.196, 23.466], [1.7, 8.957, 21.696], [3.45, 3.383, 23.518], [9.941, 8.575, 16.26], [6.948, 0.942, 23.452], [9.062, 5.906, 17.365], [3.451, 10.072, 21.975], [1.693, 0.986, 21.496], [6.952, 10.073, 21.979], [5.196, 0.982, 21.495], [5.263, 9.615, 15.255], [10.452, 10.076, 21.982], [10.452, 8.64, 23.514], [10.434, 5.213, 19.876], [5.202, 8.955, 21.69], [8.701, 0.986, 21.5], [5.202, 7.488, 23.085], [1.867, 0.847, 19.401], [6.876, 3.431, 17.182], [1.698, 2.234, 23.086], [3.236, 3.584, 18.133], [6.945, 3.383, 23.508], [1.724, 6.142, 19.294], [8.428, 1.027, 19.1], [10.678, 3.253, 17.082], [8.703, 7.489, 23.086], [5.847, 7.225, 17.971], [6.949, 4.823, 21.985], [3.449, 4.824, 21.991], [5.162, 6.011, 19.242], [9.153, 6.519, 14.852], [1.701, 7.49, 23.091], [10.449, 0.944, 23.456], [4.997, 9.752, 17.954], [3.473, 10.05, 19.926], [5.126, 4.343, 18.013], [10.451, 4.826, 21.992], [8.704, 6.234, 21.504], [10.369, 9.086, 18.106], [8.642, -0.132, 17.509], [3.692, 1.883, 19.06], [8.701, 3.708, 21.699], [8.705, 8.957, 21.693], [3.358, 4.879, 19.83], [3.451, 6.195, 23.462], [2.296, -0.15, 15.372], [3.446, 0.941, 23.447], [1.7, 3.71, 21.704], [6.954, 6.193, 23.456], [10.701, 6.533, 15.934], [3.7, 8.142, 16.554], [5.196, 3.706, 21.694], [8.699, 2.237, 23.086], [10.448, 3.385, 23.518], [5.279, 0.62, 19.366], [1.66, 4.869, 17.741], [1.697, 6.237, 21.508], [1.665, 7.466, 14.952], [6.927, 4.991, 16.04], [7.94, -0.068, 14.506], [5.959, 0.663, 12.44], [3.067, 8.71, 14.804], [8.469, 9.455, 15.879], [7.876, 6.42, 16.008], [6.62, 2.011, 18.802], [4.281, 1.837, 14.229], [3.4, 8.893, 18.296], [9.144, 0.006, 13.113], [4.186, 3.642, 14.632], [5.597, 8.538, 16.718], [7.054, -0.238, 19.896], [3.218, 3.187, 16.228], [1.378, 2.077, 13.984], [7.271, 8.135, 16.12], [10.368, 0.164, 19.655], [8.851, 2.86, 17.887], [1.065, 3.77, 13.845], [3.409, 7.357, 19.191]]}, "run_times": ["melt and quench of 2 cells with the learned potential PET-MAD, 64 runs (165 atoms): 1,908 to 4,987 s each on 4 vCPUs (AMD EPYC, Intel Xeon).", "r²SCAN relaxation, 128 runs (165 atoms): 108 to 736 s each on 16 vCPUs (AMD EPYC, Intel Xeon).", "HSE06 single point, 4 runs (165 atoms): 373 to 729 s each on 16 vCPUs (AMD EPYC, Intel Xeon)."]}